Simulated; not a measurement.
{"formula": "Tl2SeS", "space_group": "Fmmm", "property": "electric field gradients and quadrupole couplings", "method": {"name": "r²SCAN+rVV10", "program": "dft", "known_error": "In our tests on 74 crystals, 83 quadrupole couplings of various elements lay typically 10% from the measured ones, and within 25% four times in five, though small ones can be far off."}, "notes": ["The gradients are for atoms at rest. Vzz is the tensor's principal value of largest size. A coupling is the size of eQVzz/h, for the isotope's tabulated quadrupole moment Q (Stone, IAEA, INDC(NDS)-0833, 2021). A site's number counts its element's sites in the structure's order.", "Spin–orbit coupling is left out, which can move the gradients at and beside Tl. In our tests it moved some heavy elements' by next to nothing, and Bi's in Bi₂Se₃ by over half.", "We haven't compared a gradient at Tl1 and Tl2 with measurement, so the known error doesn't cover it."], "caution": "The crystal's structure or ground state is in some doubt; see the notes after the results.", "values": {"sites": {"Tl1": {"Vzz_1e21_V_per_m2": -4.16, "asymmetry": 0.16}, "Tl2": {"Vzz_1e21_V_per_m2": -9.74, "asymmetry": 0.28}, "Se": {"Vzz_1e21_V_per_m2": -24.6, "asymmetry": 0.5}, "S": {"Vzz_1e21_V_per_m2": -11.3, "asymmetry": 0.45, "Vzz_axis": "along c", "isotope": "33S", "quadrupole_coupling_size_MHz": 19.0, "highest_NQR_line_MHz": 9.84}}}, "structure": {"cell": {"a": 6.95, "b": 11.234, "c": 11.111}, "sites": [["Tl", "8f", 0.25, 0.25, 0.25], ["Tl", "8g", 0.2453, 0, 0], ["Se", "8i", 0, 0, 0.3185], ["S", "8h", 0, 0.1724, 0]], "relaxed_in": "r²SCAN+rVV10", "starting_structure": "a calculated one from the Materials Project"}, "ground_state": {"method": "r²SCAN+rVV10", "program": "dft", "energy_above_hull_meV_per_atom": 4, "magnetic_order": "none"}, "notes_on_the_results": {"notes": ["By Löwdin's projections, S's p orbital along the axis of Vzz holds 1.69 electrons, and the two across it 1.43 each on average. These counts move charge from anions to cations, so they compare only between sites with like neighbours, and to about 0.03 electron. In our tests such counts followed large changes of a gradient, but not always those of about 10%.", "The remaining notes are on the crystal's structure and ground state.", "In r²SCAN+rVV10, a gap as narrow as this crystal's is often half the real one, or less."]}, "run_times": {"this_property": ["r²SCAN+rVV10 single point with electric field gradients (8 atoms, 6×6×6 k-mesh): 11 s on 4 vCPUs (AMD EPYC).", "r²SCAN+rVV10 single point (8 atoms, 6×6×6 k-mesh): 11 s on 4 vCPUs (AMD EPYC).", "Together these used 88 vCPU-seconds."]}}